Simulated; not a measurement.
{"formula": "Co3Ni4Ir", "space_group": "C2/m", "property": "magnetic ground state among collinear orders", "method": {"name": "r²SCAN", "program": "dft", "known_error": "On metals of V to Ni other than oxides and halides in our tests, it told rightly whether a magnet has a net moment or is an antiferromagnet in 82 of 96, made strong magnets' net moments 14% too large on average, and gave moments to 13 of 22 that have no magnetic order. Its competing phases and elements may have used any of our builds. Put on one zero, their energies agreed within 0.13 meV per atom in nine of ten, but about one magnetic run in fifty ended in another state."}, "notes": ["The moments are spins alone, and a site's is that within a sphere whose radius is about 0.4 of its atom's shortest bond.", "A label such as Co1 counts that element's sites, in the structure's order.", "The values with spin–orbit coupling rest on a further run, with no atom moved and the spins started along c. All the others leave it out.", "Moments that are too large can reverse the polarisation's sign, as they do in iron.", "r²SCAN puts the magnetic metals Cr, Fe and Co too low in energy beside many of their compounds, so one that has been made can seem unstable, most of all where that element is among its competing phases.", "In our tests r²SCAN made most magnetic metals' net moments too large, a few by over half. A weak moment can be several times too large, and even a large one may not be real."], "caution": "Some of these results are doubtful; see the notes after them.", "structure": {"cell": {"a": 16.95, "b": 2.531, "c": 4.319, "beta": 104.58}, "sites": [["Co", "2a", 0, 0, 0], ["Co", "4i", 0.25, 0, 0.249], ["Ni", "4i", 0.1283, 0, 0.4626], ["Ni", "4i", 0.3723, 0, 0.0317], ["Ir", "2d", 0, 0.5, 0.5]], "relaxed_in": "r²SCAN", "starting_structure": "a calculated one from the Alexandria database"}, "values": {"magnetic_order": "ferromagnetic", "kind_of_order_is_decided_in_this_method": true, "net_moment_μB_per_formula_unit": 9.08, "magnetisation_T": 1.18, "site_moments_μB": {"Co1": 1.85, "Co2": 2.03, "Ni1": 0.78, "Ni2": 0.85, "Ir": 0.58}, "spin_polarisation_at_fermi_level_percent": -61, "with_spin_orbit": {"sizes_of_spin_moments_μB": {"Co": {"from": 1.84, "to": 2.02}, "Ni": 0.8, "Ir": 0.53}, "net_spin_moment_μB_per_formula_unit": 8.95}, "without_it_on_the_same_k_points": {"sizes_of_spin_moments_μB": {"Co": {"from": 1.85, "to": 2.02}, "Ni": 0.81, "Ir": 0.58}, "net_spin_moment_μB_per_formula_unit": 9.02}, "list_of_orders": [{"order": "parallel spins", "energy_meV_per_magnetic_atom": 0}, {"order": "spins opposed in none of the Co2–Ni1 pairs at 2.47 Å, none of the Co2–Ni2 pairs at 2.47 Å, none of the Co2–Co2 pairs at 2.50 Å and all of the Co1–Ni2 pairs at 2.54 Å", "energy_meV_per_magnetic_atom": 65}, {"order": "spins opposed in none of the Co2–Ni2 pairs at 2.47 Å, half of the Co2–Co2 pairs at 2.50 Å and none of the Co1–Ni2 pairs at 2.54 Å (0.8 μB on only half of the Ni)", "energy_meV_per_magnetic_atom": 98}]}, "ground_state": {"method": "r²SCAN", "program": "dft", "energy_above_hull_meV_per_atom": 57}, "notes_on_the_results": {"notes": ["By their coarse meshes of k-points, the list's energies can be several meV off.", "The polarisation is averaged over about 0.1 eV, and is negative since it favours the minority spin.", "This is the lowest state found from 38 collinear starts. The list's distances and energies, per Co or Ni atom, are from rougher runs with fewer k-points, on the structure relaxed from parallel spins. With the two compared states relaxed and with the full k-points, the best other state lies 64 meV per Co or Ni atom higher. The list leaves out further states, from +99 up."]}}